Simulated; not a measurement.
{"formula": "Cs3Ac2NpTe6", "space_group": "C2/m", "property": "orbital make-up of the electronic states", "method": {"name": "r²SCAN+rVV10, with Löwdin's projections of the states", "program": "our DFT code", "known_error": "In our tests on 61 crystals, our DFT code and VASP agreed within 0.05 eV on a centre and 1 point on a share nine times in ten, but another choice of orbitals often changes a share by 10 to 60% of itself, and typically moves a centre by 0.1 eV, or by 0.3 for an early metal's d and 0.7 for a metal's p."}, "notes": ["Our DFT code projects the states on free atoms' orbitals, made orthogonal by Löwdin's method, and our own script averages over energy, so counts and shares are approximate.", "A shell's centre is the mean energy of the middle 80% of its filled states, over all its element's atoms, and its marks are the means around their 10% and 90% points. Its count includes its share of the bonds, so a formally empty shell has one too.", "Energies are from the valence-band top, and states are counted down to −12 eV, or −17 for Cs 5p, Ac 6d, Np 6d, Te 5s and Te 5p. A shell may have gaps between its marks, so its centre is a mean and needn't be a level. Weight in a distant band can pull a mark far out, and the centre too.", "In reality the 5f states of Np are much changed by spin–orbit coupling and by correlation, which are left out, so their figures are only a rough guide.", "The shares of the highest filled and the lowest empty state are means over any states that are degenerate with them. Those within 0.3 eV can differ, since a flatter band nearby can outweigh that state.", "The rest of the states lies in shells that aren't named, such as most elements' outer s, or in no orbital, as between the atoms. Most metals' empty p shells aren't projected on, so their neighbours' counts and shares take in part of that weight.", "The empty d shell of Cs isn't projected on, so the other atoms' shares take in part of that weight.", "The d shells of Ac and Np are wide enough to take in part of the neighbours' states, so their weight in the filled states can be too high.", "The f shell of Ac is empty in the free atom, so its count is mixed in from other states, and its weight in the filled states depends much on the projection.", "These states are calculated without spin–orbit coupling, which would split Cs 5p and Te 5p.", "The remaining notes are on the crystal's structure and ground state.", "A partly filled 5f shell has several states in r²SCAN, and a calculation can end in one that is up to 0.1 eV per atom above the lowest, with another gap and another ranking of the magnetic orders.", "The ground state's moments on neptunium are the spins alone, without the orbital moments that spin–orbit coupling brings. The real moments on neptunium, and their order, may be quite different, or they may vanish.", "With moments on an open 5f shell, the gap in r²SCAN+rVV10 was typically one to two thirds of HSE06's in our tests, both without spin–orbit coupling, which may narrow them.", "With spin–orbit coupling a gap in r²SCAN+rVV10 is usually too narrow, so it needn't be nearer the real one than the gap without.", "r²SCAN+rVV10 can choose the wrong magnetic order, or give one to a crystal that really has none."], "caution": "The crystal's structure or ground state is in some doubt; see the notes after the results.", "structure": {"cell": {"a": 8.305, "b": 14.356, "c": 9.294, "beta": 107.25}, "sites": [["Cs", "2a", 0, 0, 0], ["Cs", "4g", 0, 0.3298, 0], ["Ac", "4h", 0, 0.1661, 0.5], ["Np", "2d", 0, 0.5, 0.5], ["Te", "4i", 0.2462, 0, 0.7026], ["Te", "8j", 0.228, 0.3395, 0.7011]], "relaxed_in": "r²SCAN+rVV10", "starting_structure": "a calculated one from the Alexandria database"}, "values": {"filled_shells": {"Cs 5p": {"electrons_per_atom": 6.0, "centre_eV": -8.81, "lower_mark_eV": -9.1, "upper_mark_eV": -8.6}, "Ac 6d": {"electrons_per_atom": 1.8, "centre_eV": null, "lower_mark_eV": null, "upper_mark_eV": -1.4}, "Ac 5f": {"electrons_per_atom": 0.4, "centre_eV": -2.58, "lower_mark_eV": -10.1, "upper_mark_eV": -0.9}, "Np 6d": {"electrons_per_atom": 1.9, "centre_eV": null, "lower_mark_eV": null, "upper_mark_eV": -1.5}, "Np 5f": {"electrons_per_atom": 4.2, "centre_eV": -0.44, "lower_mark_eV": -1.3, "upper_mark_eV": -0.2}, "Te 5s": {"electrons_per_atom": 1.7, "centre_eV": -10.26, "lower_mark_eV": -10.5, "upper_mark_eV": -9.4}, "Te 5p": {"electrons_per_atom": 4.7, "centre_eV": -1.75, "lower_mark_eV": -2.7, "upper_mark_eV": -1.0}}, "shares_within_0.3_eV_of_the_valence_band_top_percent": {"Np 5f": 77, "Te 5p": 18, "Ac 6d": 2, "Ac 5f": 1, "the rest": 1}, "shares_within_0.3_eV_of_the_conduction_band_bottom_percent": {"Ac 6d": 34, "Np 5f": 33, "Np 6d": 13, "Te 5p": 4, "Ac 5f": 1, "the rest": 14}, "shares_of_the_highest_filled_state_percent": {"Np 5f": 59, "Te 5p": 36, "Ac 5f": 4, "the rest": 1}, "shares_of_the_lowest_empty_state_percent": {"Ac 6d": 47, "Np 6d": 25, "Te 5p": 5, "the rest": 23}, "other_spins_edge_below_the_valence_band_top_eV": 0.7, "other_spins_edge_above_the_conduction_band_bottom_eV": 0.12, "top_and_bottom_have_opposite_spins": false}, "ground_state": {"method": "r²SCAN+rVV10", "program": "our DFT code", "energy_above_hull_meV_per_atom": null, "magnetic_order": "ferromagnetic", "kind_of_order_is_decided_in_this_method": false}, "notes_on_the_results": {"notes": ["Part of Ac 6d lies far down, among the s bands, which pull its lower mark down to −10.3 eV, and can pull its centre too, which comes out at −2.93 eV, so neither is given as a value.", "Part of Np 6d lies far down, among the s bands, which pull its lower mark down to −10.1 eV, and can pull its centre too, which comes out at −2.83 eV, so neither is given as a value.", "The highest energy at which Cs 5p holds most of the states is −8.46 eV, and the next band begins 5.20 eV above that.", "The remaining notes are on the crystal's structure and ground state.", "The magnetic order is undecided, since the lowest states are too close to rank with confidence. The spins lie 8.3 Å or more apart and hardly couple, so they would be paramagnetic at all but the lowest temperatures.", "The gap depends on the order: in r²SCAN+rVV10 and on the same k-points, another state, with opposed spins and no net moment, has a gap that is 0.12 eV wider.", "A run with spin–orbit coupling can settle in several states, so it was started both afresh and from the saved density of a run without the coupling. The start from the density gives the values with the coupling, since it ended 189 meV per Np atom below the fresh start, which had a gap of 0.80 eV. These starts can't rule out a still lower state. Each run that read the density was on our DFT code, and its time includes a repeat of the run that saved it."]}, "run_times": {"this_property": ["Our DFT code, r²SCAN+rVV10 single point with density of states (12 atoms, 48 k-points, 448-point k-mesh for the density of states, spin-polarised): 2.5 min on 16 vCPUs (AMD EPYC)."]}}